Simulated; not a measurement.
{"formula": "Fe2InSnO6", "space_group": "P1", "property": "refractive index and optical absorption", "method": {"name": "r²SCAN+U by independent particles, moved to HSE06's gap, without excitons, local fields, phonons or spin–orbit coupling", "program": "dft", "known_error": "We have no test on magnets, and in our tests on 54 other crystals with direct gaps over 1.2 eV, it missed the refractive index measured below the gap by 3% on average."}, "notes": ["Those differ slightly, which adds to the error of any difference between the runs, and can by itself fail a check.", "In a magnet one shift for all transitions is crude, and those within an ion's own shell, which colour many such crystals, are missing.", "The onsets share the error of HSE06's gap. In our tests on 44 magnetic insulators of 3d metals, HSE06 missed the measured gap, mostly an edge of absorption, by 0.7 eV on average, and was usually too wide.", "The remaining notes are on the crystal's structure and ground state.", "In our tests on oxides, the gap in r²SCAN with a U missed measured ones by 0.5 eV on average, and was about as often too wide as too narrow.", "r²SCAN+U can choose the wrong magnetic order, or give one to a crystal that really has none.", "With a U, an order of the d orbitals can distort a crystal far more than it really does."], "caution": "Some of these results are doubtful; see the notes after them.", "values": {"refractive_index_at_long_wavelengths": 2.17, "electronic_permittivity": 4.71, "refractive_index_at_589_nm": 2.31, "refractive_index_at_589_nm_by_polarisation": {"at 28° from c": 2.27, "at 20° from b": 2.32, "at 43° from a": 2.33}, "birefringence_at_long_wavelengths": 0.045, "birefringence_at_589_nm": 0.056, "abbe_number": null, "onset_of_direct_absorption_at_1_per_μm_eV": 2.74, "onset_above_band_gap_eV": 1.43, "onset_of_direct_absorption_at_10_per_μm_eV": 2.89, "direct_absorption_at_589_nm_per_μm": 0.23, "efficiency_of_an_ideal_solar_cell_0.5_μm_thick_by_direct_absorption_percent": 7.7}, "structure": {"cell": {"a": 5.291, "b": 5.331, "c": 5.586, "alpha": 90.84, "beta": 117.63, "gamma": 119.67}, "sites": [["Fe", "1a", 0, 0, 0], ["Fe", "1a", 0.0014, 0.5036, 0.4954], ["In", "1a", 0.4243, 0.712, 0.1377], ["Sn", "1a", 0.4175, 0.2081, 0.626], ["O", "1a", 0.202, 0.3926, 0.3199], ["O", "1a", 0.205, 0.2849, 0.8199], ["O", "1a", 0.4964, 0.1129, 0.3108], ["O", "1a", 0.5332, 0.9223, 0.8168], ["O", "1a", 0.8987, 0.6107, 0.8103], ["O", "1a", 0.9258, 0.8167, 0.3143]], "relaxed_in": "r²SCAN+U (U = 2.5 eV on Fe)", "starting_structure": "a calculated one from the Alexandria database"}, "ground_state": {"method": "r²SCAN+U", "program": "dft", "energy_above_hull_meV_per_atom": 39, "magnetic_order": "ferrimagnetic"}, "notes_on_the_results": {"notes": ["Every transition is moved up by 0.45 eV, which makes the least direct gap 1.41 eV, as in HSE06. The band gap in HSE06 is 1.31 eV, and without phonons nothing is absorbed between the two.", "The transition across r²SCAN+U's least direct gap, at Γ, is weak: its Kane energy 2|p|²/m is 0.05 eV, as a mean over polarisations. The first transition at that point whose mean Kane energy is 1 eV or more lies 2.30 eV higher.", "Direct absorption that is under 1 per μm, but can still matter in a thick piece, begins at the least direct gap of 1.41 eV.", "Some polarisation reaches 1 per μm at 2.67 eV, and at 2.80 eV all of them do, a spread of 0.12 eV. The first polarisation lies at 40° from b and the last at 35° from c, 81° apart.", "Up to 8 eV, the mean ε₂, smoothed, has peaks of 2.7 at 3.1 eV and 3.7 at 5.8 eV.", "Light of 589 nm lies above the direct gap, so the index there is the real part of a complex one, which we haven't tested and which can change fast with the wavelength. The mean index rises by 0.1673 from 656 to 486 nm, for an Abbe number of 7.8, which doesn't count, since the crystal absorbs at or near those wavelengths.", "Sunlight (AM1.5G) offers 35.6 mA/cm² above the band gap of 1.31 eV, of which a film 500 nm thick on a mirror, with no reflection at its front, absorbs 8.6 by direct transitions. With only the radiative loss of a perfect absorber with that gap, a film's efficiency would be 7.7%.", "The remaining notes are on the crystal's structure and ground state.", "The crystal's relaxation began in space group R3 with 10 atoms in the primitive cell, and didn't keep that symmetry.", "The lowest calculated mixture of competing phases rests on the fitted energy of Fe, with which that metal's compounds are usually off by 0.1 eV for each of its atoms, and seldom by over 0.3. Alloys and other metal-rich compounds of Fe are left out in r²SCAN+U, and one of them might lower the mixture."]}, "run_times": {"this_property": ["HSE06 single point with band energies (10 atoms, 4×4×4 k-mesh, bands at 1 k-point, spin-polarised): 56 s on 16 vCPUs (AMD EPYC).", "PBEsol+U single point, 2 runs (10 atoms, 3×3×3 k-mesh, spin-polarised): 12 to 14 s each on 4 vCPUs (AMD EPYC).", "PBEsol+U search for the lowest filling of the orbitals (10 atoms, 3×3×3 k-mesh, spin-polarised, light settings): 36 s on 4 vCPUs (AMD EPYC).", "HSE06 single point with band energies (10 atoms, 4×4×4 k-mesh, bands at 1 k-point, spin-polarised): 5.0 min on 16 vCPUs (AMD EPYC).", "r²SCAN+U single point with independent-particle optics, 2 runs (10 atoms, 7×7×7 k-mesh, spin-polarised): 91 s (1 k-point for the optics, 24 empty bands) and 7.5 min (38 empty bands) on 16 vCPUs (AMD EPYC).", "Together these used 4.1 vCPU-hours."]}}